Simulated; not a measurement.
{"formula": "Ag3Sb", "space_group": "Pmm2", "property": "orbital make-up of the electronic states", "method": {"name": "r²SCAN, with Löwdin's projections of the states", "program": "our DFT code", "known_error": "In our tests on 61 crystals, our DFT code and VASP agreed within 0.05 eV on a centre and 1 point on a share nine times in ten, but another choice of orbitals often changes a share by 10 to 60% of itself, and typically moves a centre by 0.1 eV, or by 0.3 for an early metal's d and 0.7 for a metal's p."}, "notes": ["Our DFT code projects the states on free atoms' orbitals, made orthogonal by Löwdin's method, and our own script averages over energy, so counts and shares are approximate.", "A shell's centre is the mean energy of the middle 80% of its filled states, over all its element's atoms, and its marks are the means around their 10% and 90% points. Its count includes its share of the bonds, so a formally empty shell has one too.", "Energies are from the Fermi level, and states are counted down to −12 eV, or −17 for Sb 5s and Sb 5p. A shell may have gaps between its marks, so its centre is a mean and needn't be a level. Weight in a distant band can pull a mark far out, and the centre too.", "Densities of states are of both spins, and are converged to about 5%, except beside narrow peaks and in dips. Those at the Fermi level are averaged over about 0.1 eV, so beside a steep edge they take in its tail.", "These states are calculated without spin–orbit coupling, which would split Sb 5p.", "The remaining notes are on the crystal's structure and ground state.", "A real form can lie above another if it is made at high pressure or temperature. DFT can also misrank two forms, as r²SCAN puts rutile above anatase, and hcp Co above bcc."], "caution": "Some of these results are doubtful; see the notes after them.", "structure": {"cell": {"a": 3.261, "b": 4.681, "c": 5.165}, "sites": [["Ag", "1a", 0, 0, 0], ["Ag", "1b", 0, 0.5, 0.329], ["Ag", "1c", 0.5, 0, 0.4712], ["Sb", "1d", 0.5, 0.5, 0.82]], "relaxed_in": "r²SCAN", "starting_structure": "a calculated one from the Materials Project"}, "values": {"filled_shells": {"Ag 4d": {"electrons_per_atom": 9.9, "centre_eV": -4.9, "lower_mark_eV": -6.0, "upper_mark_eV": -3.7}, "Sb 5s": {"electrons_per_atom": 1.8, "centre_eV": -9.42, "lower_mark_eV": -11.5, "upper_mark_eV": -2.6}, "Sb 5p": {"electrons_per_atom": 3.7, "centre_eV": -3.69, "lower_mark_eV": -6.6, "upper_mark_eV": -0.7}}, "states_at_the_fermi_level_per_eV_per_atom": 0.28, "mean_states_per_eV_per_atom_in_ranges_from_the_fermi_level": {"−1.5 to 0 eV": 0.32, "−0.3 to 0 eV": 0.3, "0 to 0.3 eV": 0.27, "0 to 1.5 eV": 0.28}, "shares_at_the_fermi_level_percent": {"Sb 5p": 43, "Ag 4d": 12, "Sb 5s": 4, "the rest": 40}, "states_at_the_fermi_level_per_eV_per_atom_of_its_element": {"Ag 4d": 0.045, "Sb 5s": 0.047, "Sb 5p": 0.48}}, "ground_state": {"method": "r²SCAN", "program": "our DFT code", "energy_above_hull_meV_per_atom": 115, "magnetic_order": "none"}, "notes_on_the_results": {"notes": ["Within 1.5 eV of the Fermi level the density of states, per eV and atom and averaged over about 0.1 eV, is highest (0.35) at −0.85 eV. Within 1.5 eV of the Fermi level it is lowest (0.21) at the upper end of that range.", "The rest of the states lies in shells that aren't named, such as most elements' outer s, or in no orbital, as between the atoms. At the Fermi level it is so large that the named shells are a poor description. Most metals' empty p shells aren't projected on, so their neighbours' counts and shares take in part of that weight.", "The remaining notes are on the crystal's structure and ground state.", "Another structure of this formula, a measured one (COD 1510041) in space group Pmmn, lies 70 meV per atom below the crystal."]}, "run_times": {"this_property": ["Our DFT code, r²SCAN single point with density of states (4 atoms, 616 k-points, 3,640-point k-mesh for the density of states): 88 s on 4 vCPUs (Intel Xeon)."]}}